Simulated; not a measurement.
{"formula": "Sc11Nb3O24", "space_group": "P1", "property": "point defect", "of": {"defect": "Sc on Nb's site", "site": ["Nb", "1a", 0.7535, 0.7491, 0.7492]}, "method": {"name": "r²SCAN supercell at one k-point, searched from several starting structures in PBEsol, relaxed in VASP, given its energies by single points in our DFT code, corrected for its size, and set against HSE06's band edges", "program": "VASP 6.6.1 for the supercells' structures, with our DFT code for their energies, our DFT code for the band edges and the permittivity, and pydefect 0.10.1 for the correction", "known_error": "This sort of defect wasn't checked systematically, but donors' levels deeper than 0.1 eV were 0.4 eV from measured ones on average, and anion vacancies' 0.6 eV, and localised holes were up to 0.8 eV too deep; formation energies were 0.5 eV off for Schottky and Frenkel pairs, nearly all in halides, and a like calculation of neutral oxygen vacancies was 0.8 eV off. All those tests but the oxygen vacancies' had VASP's energies for the supercells, and not our DFT code's. The cells weren't relaxed again in our DFT code, which would usually change the energies only slightly."}, "notes": ["This Sc has no valence electron left to give once the defect's charge is −2, so at 0 the further holes are on the host's atoms. Only the nearest neighbours are listed, so longer bonds may be left out. In such a compound of Nb, HSE06's gap may be too wide as well as too narrow, and the levels' depths err with it. The edges' error also passes into the formation energies of charged states, and of those with a shallow or localised carrier.", "The remaining notes are on the crystal's structure and ground state.", "In a wide-gap oxide of Ti, V, Nb, Ta, Mo or W, the gap in r²SCAN is typically 0 to 15% below the measured edge of absorption, by our tests."], "caution": "Some of these results are doubtful; see the notes after them.", "values": {"host_band_gap_eV": 4.52, "stable_charges": [0, -1, -2], "further_charges_may_be_stable": true, "transition_levels": [{"charges": "0/-1", "above_valence_band_eV": null, "below_conduction_band_eV": null}, {"charges": "-1/-2", "above_valence_band_eV": null, "below_conduction_band_eV": null}], "formation_energy_with_fermi_level_at_valence_band_top_eV": {"0": null, "-1": null, "-2": 4.5}, "formation_energy_with_fermi_level_in_mid_gap_eV": -0.03, "growth_for_these_energies": {"favours_the_defect": "most", "chemical_potentials_from_elements_at_0_K_eV": {"Sc": -7.99, "Nb": -7.77}, "in_equilibrium_with": ["the phases into which the crystal would decompose, in its place", "O₂ gas at 1000 K and 1 bar", "solid Sc₂O₃ from the Materials Project", "solid ScNbO₄ from the Materials Project"]}, "opposite_growth": {"chemical_potentials_from_elements_at_0_K_eV": {"Sc": -3.78, "Nb": -0.74}, "in_equilibrium_with": ["the phases into which the crystal would decompose, in its place", "solid Sc₂O₃ from the Materials Project", "solid ScNb₃O₆ from our own calculations"], "adds_to_formation_energy_eV": 2.81}, "unpaired_electrons": {"0": null, "-1": 1, "-2": 0}}, "structure": {"cell": {"a": 6.071, "b": 6.115, "c": 23.563, "alpha": 92.93, "beta": 92.93, "gamma": 99.26}, "sites": [["Sc", "1a", 0, 0, 0], ["Sc", "1a", 0.0055, 0.8263, 0.1546], ["Sc", "1a", 0.0232, 0.6618, 0.3032], ["Sc", "1a", 0.0427, 0.3941, 0.5692], ["Sc", "1a", 0.0479, 0.1536, 0.8674], ["Sc", "1a", 0.2276, 0.7498, 0.687], ["Sc", "1a", 0.234, 0.5146, 0.9823], ["Sc", "1a", 0.2733, 0.8998, 0.5533], ["Sc", "1a", 0.2733, 0.4138, 0.1175], ["Sc", "1a", 0.3013, 0.6387, 0.8267], ["Sc", "1a", 0.477, 0.0064, 0.9364], ["Sc", "1a", 0.4869, 0.7766, 0.2312], ["Sc", "1a", 0.5118, 0.5088, 0.4986], ["Sc", "1a", 0.5145, 0.1569, 0.8043], ["Sc", "1a", 0.5517, 0.6571, 0.3664], ["Sc", "1a", 0.7315, 0.2608, 0.1857], ["Sc", "1a", 0.7381, 0.0229, 0.4815], ["Sc", "1a", 0.7719, 0.4114, 0.0548], ["Sc", "1a", 0.8048, 0.1451, 0.326], ["Sc", "1a", 0.8108, 0.91, 0.6149], ["Sc", "1a", 0.9805, 0.5099, 0.4354], ["Sc", "1a", 0.9827, 0.2716, 0.7312], ["Nb", "1a", 0.2561, 0.2452, 0.2491], ["Nb", "1a", 0.2724, 0.0849, 0.404], ["Nb", "1a", 0.5113, 0.3189, 0.6517], ["Nb", "1a", 0.5437, 0.8928, 0.0755], ["Nb", "1a", 0.7535, 0.7491, 0.7492], ["Nb", "1a", 0.7675, 0.5817, 0.9041], ["O", "1a", 0.0245, 0.6197, 0.7584], ["O", "1a", 0.0499, 0.5076, 0.8791], ["O", "1a", 0.0536, 0.7042, 0.608], ["O", "1a", 0.0845, 0.3039, 0.0453], ["O", "1a", 0.1282, 0.1694, 0.172], ["O", "1a", 0.1532, 0.1177, 0.3217], ["O", "1a", 0.1628, 0.7614, 0.3865], ["O", "1a", 0.1593, 0.8335, 0.2342], ["O", "1a", 0.1938, 0.6028, 0.5061], ["O", "1a", 0.2252, 0.2024, 0.946], ["O", "1a", 0.2327, 0.407, 0.6796], ["O", "1a", 0.2357, 0.3003, 0.7982], ["O", "1a", 0.2945, 0.865, 0.0103], ["O", "1a", 0.2966, 0.9541, 0.8564], ["O", "1a", 0.3054, 0.7625, 0.1238], ["O", "1a", 0.3386, 0.536, 0.2941], ["O", "1a", 0.3734, 0.4078, 0.4135], ["O", "1a", 0.388, 0.0683, 0.4811], ["O", "1a", 0.4028, 0.0089, 0.6422], ["O", "1a", 0.4027, 0.3687, 0.5769], ["O", "1a", 0.4438, 0.8414, 0.7572], ["O", "1a", 0.4663, 0.6496, 0.9218], ["O", "1a", 0.4731, 0.4564, 0.1962], ["O", "1a", 0.4883, 0.555, 0.0481], ["O", "1a", 0.5304, 0.1952, 0.1043], ["O", "1a", 0.5327, 0.1291, 0.2585], ["O", "1a", 0.5559, 0.0115, 0.3788], ["O", "1a", 0.5919, 0.8156, 0.5481], ["O", "1a", 0.6299, 0.6677, 0.6707], ["O", "1a", 0.6456, 0.3273, 0.7331], ["O", "1a", 0.6525, 0.6142, 0.822], ["O", "1a", 0.6539, 0.2591, 0.8876], ["O", "1a", 0.6823, 0.0989, 0.0081], ["O", "1a", 0.6976, 0.9175, 0.1693], ["O", "1a", 0.7291, 0.71, 0.446], ["O", "1a", 0.7413, 0.8057, 0.296], ["O", "1a", 0.791, 0.3635, 0.505], ["O", "1a", 0.8019, 0.4606, 0.3561], ["O", "1a", 0.8102, 0.2613, 0.632], ["O", "1a", 0.8316, 0.0376, 0.7946], ["O", "1a", 0.852, 0.8461, 0.0719], ["O", "1a", 0.8632, 0.9067, 0.9145], ["O", "1a", 0.8897, 0.568, 0.9808], ["O", "1a", 0.9134, 0.488, 0.1365], ["O", "1a", 0.9455, 0.3479, 0.2563], ["O", "1a", 0.9725, 0.1528, 0.421], ["O", "1a", 0.9734, 0.9499, 0.6994], ["O", "1a", 0.998, 0.0534, 0.5482]], "relaxed_in": "r²SCAN", "starting_structure": "a calculated one from the Materials Project"}, "ground_state": {"method": "r²SCAN", "program": "our DFT code", "energy_above_hull_meV_per_atom": 12, "magnetic_order": "none"}, "notes_on_the_results": {"notes": ["Charges from 0 to −2 were calculated, in a supercell of 228 atoms whose images lie 9.3 Å apart. There, at one mean-value k-point, away from Γ, VASP relaxed eleven defect structures with PBEsol, and then, with r²SCAN, the best at each charge that the defect held. A relaxation stops, often at its first step in the second functional, once it is predicted to gain under 4 meV more in the first or 8 meV in the second, and that gain is counted. One that runs out of steps may have up to 50 meV left. The size correction (after Kumagai and Oba) uses a static permittivity of 24 to 32 by axis. Of three sites it is on the one that is lowest at a charge of −2, by 0.65 and 0.66 eV in PBEsol. Its other charges were started only there, and on another site its levels may differ. Of the six sites that Nb has, only three were calculated.", "Aligned by the mean electrostatic potential, HSE06's valence-band top lies 0.66 eV below r²SCAN's, and its conduction-band bottom 0.42 eV above r²SCAN's, whose gap is 3.45 eV with the supercell's settings. Unless it is said below, a deep level stays put while those edges move, so its depth changes by that edge's shift.", "The formation energies and levels are from single points in our DFT code with r²SCAN, at the same k-point, on the structures that VASP relaxed: the perfect cell's and the defect's at charges of 0 and −2, and also as the trapped hole distorts it. The elements' energies are our DFT code's too, as the chemical potentials are. The structures, the spins, the orbitals that decide which states count and the relaxation that follows a capture are VASP's. So are r²SCAN's own gap and band edges above, and the energy by which the perfect crystal traps a carrier, which therefore compares only roughly with the energies here.", "At a charge of −2, it has 6 O at 2.05 to 2.16 Å, where Nb had 6 O at 1.94 to 2.11 Å. At a charge of 0, it has 6 O at 2.04 to 2.09 Å, where Nb had 6 O at 1.94 to 2.11 Å, and 2 O atoms have moved 0.7 to 0.8 Å off their sites, and two O have formed a bond of 1.49 Å. At a charge of −1 the defect has the localised hole. 69% of its orbital is on one O, with 7% on another O nearby. The first O's bond to Nb, of 2.01 Å, lengthens by 0.18 Å, and its 3 bonds to Sc, of 2.09 to 2.73 Å, lengthen by between 0.05 and 0.17 Å.", "These energies put the crystal 12 meV per atom above its competing phases of other formulas, which is within the functional's error, so it is taken as level with them, which narrows the chemical potentials' range or fixes them.", "The following capture's numbers are only for information, and aren't settled, since the energy of one of its two charges isn't. At a charge of −1 the defect can capture an electron from the conduction-band bottom, which frees 3.79 eV. The atoms then move, by 2.6 amu^½ Å in mass-weighted distance, and give 1.15 eV to phonons, so the emission peaks at 2.64 eV. Of that relaxation, 0.17 eV is the correction for the cell's size, mostly for the ions' polarisation beyond it. The motion and its forces are only those within the cell. By the forces that set off that motion, the phonons' mean energy is 63 meV, and so the Huang–Rhys factor is 18. That makes the band 0.63 eV wide at half its height in the cold, and 0.69 eV at 300 K. The two states' parabolas cross 1.5 eV up, which is the classical barrier to capture without light. Any error in HSE06's gap passes into these energies.", "Where Sc has a partly filled d or f shell, its levels are less sure, since r²SCAN misplaces such a shell. No run was made at a positive charge, since the search stops where PBEsol shows no level of the defect's own for more holes, so such a state isn't ruled out.", "A hole traps itself beside it by 0.71 eV, and in the perfect crystal by 0.74 eV, both by VASP, so the defect hardly binds it, and the energy and levels at a charge of −1 aren't counted.", "These numbers aren't settled, and are only for information. With the Fermi level at the valence-band top, the formation energy came out at 3.77 eV at a charge of −1. A localised carrier's energy is from an orbital of the distorted cell without it, and moves with its band edge from r²SCAN to HSE06.", "O₂ is taken as no richer than at 1000 K and 1 bar, and all else is at 0 K. With the Fermi level near enough to the conduction-band bottom its energy is below zero, so it would form until it had pushed the Fermi level back.", "Another form of this crystal is 4 meV per atom lower, so this one may be unstable to a distortion that this supercell can't hold.", "With two or more holes, this defect may have a lower structure than the search found, since two O atoms can then bond, and not every pair was tried. So the values that this is likeliest to change aren't given, and the others are for the structures that were found."]}, "run_times": {"this_property": ["Our DFT code, r²SCAN single point (76 atoms, 16 k-points): 23 s on 16 vCPUs (AMD EPYC).", "Our DFT code, HSE06 single point with band energies (76 atoms, 9 k-points, bands at 4 k-points): 12 min on 32 vCPUs (AMD EPYC).", "Our DFT code, r²SCAN single point with band energies (76 atoms, 30 k-points, bands at 4 k-points): 50 s on 16 vCPUs (AMD EPYC).", "Our DFT code, r²SCAN DFPT Γ-point phonons, permittivity and Born charges with their ground state (76 atoms, 16 k-points, further k-points of its own for the field's response): 90 min on 16 vCPUs (AMD EPYC).", "pydefect, finite-size charge corrections, 20 runs: 3 to 13 s each on 4 vCPUs, summing to 2.0 min.", "Our DFT code, r²SCAN single point, 4 runs (228 atoms, 1 k-point): from 3.1 min (charged cell) to 7.2 min on 4 vCPUs (Intel Xeon), summing to 20 min.", "Our DFT code, r²SCAN single point with band energies (76 atoms, 30 k-points, bands at 13 k-points): 48 s on 16 vCPUs (AMD EPYC).", "Its runs, timed or not, include those on the perfect crystal, and any on an element, but not those behind its hull of competing phases."]}}